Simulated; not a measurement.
{"formula": "LaPd9In2", "space_group": "P4/mmm", "property": "electric field gradients and quadrupole couplings", "method": {"name": "r²SCAN", "program": "our DFT code", "known_error": "In our tests on 74 crystals, 83 quadrupole couplings of various elements lay typically 10% from the measured ones, and within 25% four times in five, though small ones can be far off."}, "notes": ["The gradients are for atoms at rest. Vzz is the tensor's principal value of largest size. A coupling is the size of eQVzz/h, for the isotope's tabulated quadrupole moment Q (Stone, IAEA, INDC(NDS)-0833, 2021). A site's number counts its element's sites in the structure's order.", "Spin–orbit coupling is left out, which can move the gradients at and beside In. In our tests it moved some heavy elements' by next to nothing, and Bi's in Bi₂Se₃ by over half."], "caution": "Some of these results are doubtful; see the notes after them.", "structure": {"cell": {"a": 4.103, "c": 12.029}, "sites": [["La", "1a", 0, 0, 0], ["Pd", "1c", 0.5, 0.5, 0], ["Pd", "2e", 0, 0.5, 0.5], ["Pd", "2h", 0.5, 0.5, 0.3374], ["Pd", "4i", 0, 0.5, 0.1799], ["In", "2g", 0, 0, 0.3415]], "relaxed_in": "r²SCAN", "starting_structure": "a calculated one from the Alexandria database"}, "values": {"sites": {"La": {"Vzz_1e21_V_per_m2": -2.76, "asymmetry": 0.0, "isotope": "139La", "quadrupole_coupling_size_MHz": 13.7, "highest_NQR_line_MHz": 2.94}, "Pd1": {"Vzz_1e21_V_per_m2": -16.9, "asymmetry": 0.0, "isotope": "105Pd", "quadrupole_coupling_size_MHz": 270, "highest_NQR_line_MHz": 80.9}, "Pd2": {"Vzz_1e21_V_per_m2": -4.31, "asymmetry": 0.14, "isotope": "105Pd", "quadrupole_coupling_size_MHz": 68.8, "highest_NQR_line_MHz": 20.6}, "Pd3": {"Vzz_1e21_V_per_m2": -4.47, "asymmetry": 0.0, "isotope": "105Pd", "quadrupole_coupling_size_MHz": 71.3, "highest_NQR_line_MHz": 21.4}, "Pd4": {"Vzz_1e21_V_per_m2": -9.38, "asymmetry": 0.29, "isotope": "105Pd", "quadrupole_coupling_size_MHz": 150, "highest_NQR_line_MHz": 44.2}, "In": {"Vzz_1e21_V_per_m2": -1.1, "asymmetry": 0.0, "Vzz_axis": "along c", "isotope": "115In", "quadrupole_coupling_size_MHz": 20.5, "highest_NQR_line_MHz": 3.42}}}, "ground_state": {"method": "r²SCAN", "program": "our DFT code", "energy_above_hull_meV_per_atom": 28, "magnetic_order": "none"}, "notes_on_the_results": {"notes": ["At In, a coarser mesh of k-points changes the gradient by 8%.", "By Löwdin's projections, In's p orbital along the axis of Vzz holds 0.66 electrons, and the two across it 0.65 each on average. These counts move charge from anions to cations, so they compare only between sites with like neighbours, and to about 0.03 electron. In our tests an imbalance of under 0.2 electron followed the gradient poorly.", "The gradient at Pd1, Pd2, Pd3 and Pd4 is what is left of large parts that cancel. In our repeats of gradients over 0.3 × 10²¹ V/m² that passed our other checks, our DFT code's and VASP's sizes differed by over a quarter at 3 of 36 sites of Pd and 12 of 55 of Pt.", "At La, Pd1, Pd2, Pd3 and Pd4, a coarser mesh of k-points may change the gradient by up to a quarter, or by 0.04 × 10²¹ V/m² where it is small."]}, "run_times": {"this_property": ["Our DFT code, r²SCAN single point with electric field gradients (12 atoms, 968 k-points): 14 s on 16 vCPUs (AMD EPYC).", "Our DFT code, r²SCAN single point with electric field gradients (12 atoms, 432 k-points): 26 s on 4 vCPUs (AMD EPYC).", "Our DFT code, r²SCAN single point (12 atoms, 432 k-points): 36 s on 4 vCPUs (AMD EPYC).", "Together these used 7.9 vCPU-minutes."]}}